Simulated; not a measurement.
{"material": "amorphous Si₅₇Al₄₃ oxynitride with 33% N", "family": "silicate, aluminate and oxynitride glasses", "design": {"Al": 43, "Mg": 0, "Sr": 0, "La": 0, "Y": 0, "Sc": 0, "Ta": 0, "Ti": 0, "nitrogen": 33}, "nominal_atomic_percent": {"Si": 22.51, "Al": 16.98, "O": 40.54, "N": 19.97}, "method": "A learned potential (a NEP fitted to r²SCAN) cooled 16 melts of about 400 atoms from 3869 K at 7 K/ps in LAMMPS. Anions were kept from pairing in the melts, and any percentage of N in the name is of the anions. The densities and neighbours are the potential's, at 300 K, over the 16 that stayed amorphous. The mean coordination counts the anions around a cation, which lie within 2.4 Å of Al and 2.1 Å of Si, or 0.1 Å more for nitrogen. The neighbours are counted in the same way. The rest are means over small cells, which the potential quenched faster. r²SCAN in the DFT code relaxed the atoms without spin, in a cell whose volume the potential had set, and HSE06 was run on the result. A gap lies between a cell's highest filled and lowest empty levels at Γ, so tail and defect states count. The formation energy is from the elements' crystals and O₂ and N₂ molecules, with no correction. The quench is many orders of magnitude faster than any real melt's, and the glass has no hydrogen or pores, so a deposited film may be denser or lighter. This composition may crystallise, unmix or lose nitrogen when it is really melted.", "check_against_measurements": {"summary": "This method's density was compared with 56 measurements on bulk silicate, aluminate and oxynitride glasses, of which 23 were new after the potential's last refit. It was 4% low on average and 11% low at worst, in the only glass with Ta, and a change between two glasses was off by 3.7% (root mean square). Only one glass had Ti, and every one with nitrogen also had Mg, Sr, Sc, Y or La. The number density is the same quantity over the known mean mass, so it has the same errors. No deposited film was compared, and nor was any gap, formation energy or coordination number.", "properties": {"density": {"bar": "met", "least_change_taken_as_resolved": "8%"}, "number density": {"bar": "met", "least_change_taken_as_resolved": "8%"}}}, "density_g_per_cm3": {"mean": 2.767, "standard_error": 0.007}, "atoms_per_nm3": {"mean": 82.544, "standard_error": 0.208}, "mean_coordination": {"mean": 4.122, "standard_error": 0.005}, "formation_energy_ev_per_atom": {"mean": -2.296, "standard_error": 0.008}, "r2scan_gap_ev": {"mean": 3.375, "standard_error": 0.131}, "hse06_gap_ev": {"mean": 4.298, "standard_error": 0.13}, "each_glass_density_g_per_cm3": [2.746, 2.794, 2.758, 2.788, 2.807, 2.757, 2.761, 2.789, 2.772, 2.759, 2.735, 2.698, 2.775, 2.768, 2.757, 2.808], "neighbours": {"Al": {"O": {"number": 2.958, "distance_angstrom": 1.834}, "N": {"number": 1.321, "distance_angstrom": 1.903}}, "Si": {"O": {"number": 2.182, "distance_angstrom": 1.65}, "N": {"number": 1.822, "distance_angstrom": 1.729}}}, "small_cells": {"asked": 6, "relaxed": 6, "with_hse06": 6, "whose_relaxation_ended_early": 0, "with_crystalline_order": 0}, "run_times": ["a learned potential's quench at 7 K/ps in LAMMPS, 4 melts to a run, 4 runs (400 atoms): 4,611 to 5,415 s each on 4 vCPUs (AMD EPYC).", "a learned potential's quench of 6 small cells in LAMMPS (81 atoms): 359 s on 4 vCPUs (AMD EPYC).", "r²SCAN relaxation, 6 runs (81 atoms): 28 to 59 s each on 16 vCPUs (AMD EPYC, Intel Xeon).", "r²SCAN single point, 6 runs (81 atoms): 6 to 12 s each on 16 vCPUs (AMD EPYC, Intel Xeon).", "HSE06 single point, 6 runs (81 atoms): 13 to 23 s each on 16 vCPUs (AMD EPYC, Intel Xeon)."]}